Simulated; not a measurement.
{"formula": "Y2PdZn5", "space_group": "Cmcm", "property": "electric field gradients and quadrupole couplings", "method": {"name": "r²SCAN", "program": "our DFT code", "known_error": "In our tests on 74 crystals, 83 quadrupole couplings of various elements lay typically 10% from the measured ones, and within 25% four times in five, though small ones can be far off."}, "notes": ["The gradients are for atoms at rest. Vzz is the tensor's principal value of largest size. A coupling is the size of eQVzz/h, for the isotope's tabulated quadrupole moment Q (Stone, IAEA, INDC(NDS)-0833, 2021). A site's number counts its element's sites in the structure's order.", "The gradient at Pd is what is left of large parts that cancel. In our repeats of gradients over 0.3 × 10²¹ V/m² that passed our other checks, our DFT code's and VASP's sizes differed by over a quarter at 3 of 36 sites of Pd and 12 of 55 of Pt."], "caution": "Some of these results are doubtful; see the notes after them.", "values": {"sites": {"Y1": {"Vzz_1e21_V_per_m2": 4.66, "asymmetry": 0.68}, "Y2": {"Vzz_1e21_V_per_m2": -4.99, "asymmetry": 0.12}, "Pd": {"Vzz_1e21_V_per_m2": 11.5, "asymmetry": 0.06, "isotope": "105Pd", "quadrupole_coupling_size_MHz": 183, "highest_NQR_line_MHz": 54.8}, "Zn1": {"Vzz_1e21_V_per_m2": 4.21, "asymmetry": 0.67, "Vzz_axis": "along a", "isotope": "67Zn", "quadrupole_coupling_size_MHz": 12.4, "highest_NQR_line_MHz": 3.47}, "Zn2": {"Vzz_1e21_V_per_m2": 4.15, "asymmetry": 0.45, "Vzz_axis": "at 86° to its shortest bond (to Zn)", "isotope": "67Zn", "quadrupole_coupling_size_MHz": 12.2, "highest_NQR_line_MHz": 3.54}, "Zn3": {"Vzz_1e21_V_per_m2": 3.67, "asymmetry": 0.08, "Vzz_axis": "towards a neighbouring Zn", "isotope": "67Zn", "quadrupole_coupling_size_MHz": 10.8, "highest_NQR_line_MHz": 3.25}}}, "structure": {"cell": {"a": 4.156, "b": 15.981, "c": 8.905}, "sites": [["Y", "4a", 0, 0, 0], ["Y", "4c", 0, 0.1902, 0.25], ["Pd", "4c", 0, 0.5518, 0.25], ["Zn", "4c", 0, 0.3943, 0.25], ["Zn", "8f", 0, 0.1909, 0.6087], ["Zn", "8f", 0, 0.3507, 0.5202]], "relaxed_in": "r²SCAN", "starting_structure": "a calculated one from the Alexandria database"}, "ground_state": {"method": "r²SCAN", "program": "our DFT code", "energy_above_hull_meV_per_atom": 40, "magnetic_order": "none"}, "notes_on_the_results": {"notes": ["At Y1, Y2 and Pd, a coarser mesh of k-points may change the gradient by up to a quarter, or by 0.04 × 10²¹ V/m² where it is small."]}, "run_times": {"this_property": ["Our DFT code, r²SCAN single point with electric field gradients, 2 runs (16 atoms): 25 s (288 k-points) and 52 s (640 k-points) on 16 vCPUs (Intel Xeon)."]}}